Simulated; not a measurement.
{"material": "amorphous SiO₂/largely crystalline HfO₂ with an oxide layer of 50% Dy and 50% Zr, at 3.6×10¹⁴ cations/cm²", "family": "thinner and thicker dipole layers between amorphous silica and largely crystalline hafnia", "design": {"dopant": "Dy", "codopant": "Zr", "share": 50, "cations": 4}, "added_cations_1e14_per_cm2": {"Dy": 1.81, "Zr": 1.81}, "method": "Learned potentials made this structure. NEP89 quenched the two films, and PET-MAD relaxed them, and then, with every mass set to 25 u, melted the middle of the stack at 5000 K, held it at 3200 K for 4.5 ps, cooled it to 1400 K in 9 ps and then to 100 K, and relaxed it. r²SCAN in our DFT code at 500 eV (PAW, Γ point, dipole correction) then relaxed it for up to 12 steps, towards 0.12 eV/Å. Atoms tagged 0 stayed where the potentials put them, and those tagged 2 moved as one body. The undoped stacks' and crystalline oxides' values were calculated beforehand in our DFT code, with the same PAW files. A threshold shift is the vacuum step of a blank, which is the same stack with a layer of HfO₂, less this stack's. The learned potential is poor for open 4f shells, so it melted Y in place of Dy, and only the DFT relaxation tells the two apart. There Dy is trivalent, with its 4f electrons held in the core, so their levels are left out of the gap. The blank's layer has as many cations as this one. What HSE06 adds to the blank is taken from a blank with eight. No cell was tested for whether bonds still join the silica to the hafnia.", "check_against_measurements": "At this dose the method failed its check. With La, Al and Y, mean shifts from the blank were 0.165 V off, where predicting no shift gives 0.166, though the three came out in the measured order. From the stack with no layer, which wasn't the check's zero, they were 0.05 V off. The measured values were interpolated or scaled from other doses, and the other elements and quantities are unchecked at this one. Measured with Dy alone, in other stacks: about −0.25 V from a 1 nm cap, of which an unknown share reached the interface (Van Elshocht et al., Journal of Vacuum Science and Technology B 27, 209, 2009). No measured shift was compared for Zr.", "limits": "There is no silicon channel, gate metal or fixed charge, and the layer was put at the interface by hand. The potentials have no explicit long-range electrostatics. PET-MAD's energies favour large dipoles more than r²SCAN's do, so it probably exaggerates differences between layers. The slab's free faces can set its gap. The melt's height is fixed by an assumed volume for each oxide, which the added thickness mostly repeats.", "note": "This is one small glass. Its step scatters from glass to glass by 0.6 to 1.2 V, depending on the layer, so only the mean of many is a prediction. A state's shares are as our DFT code divides it among the atoms, and another division would give other shares.", "caution": "Some of these results are doubtful; see the notes after them.", "zero_of_the_shifts": "The blank only adds HfO₂ to HfO₂, which should shift nothing, yet its vacuum step lies 0.21 ± 0.05 V from that of the stack with no layer, for an unknown cause. So the zero of these shifts is unsure by about that much, and those from the blank were mostly more negative than the measured ones. This layer's mean shift is negative from the blank and positive from the stack with no layer, so the calculation doesn't show which way it moves a threshold.", "threshold_shift_of_all_cells_V": {"mean": -0.064, "standard_error": 0.065, "cells": 128, "mean_from_the_stack_with_no_layer": 0.15}, "r2SCAN": {"vacuum_step_hafnia_less_silica_eV": -0.92, "slab_gap_eV": 3.784, "highest_filled_state_shares": {"O": 0.95, "Si": 0.0, "Hf": 0.05, "Zr": 0.0, "Dy": 0.0}, "lowest_empty_state_shares": {"O": 0.45, "Si": 0.01, "Hf": 0.44, "Zr": 0.07, "Dy": 0.03}, "threshold_shift_V": -1.396, "largest_force_left_eV_per_angstrom": 0.355, "dopants": {"Dy": {"effective_coordination_number": 4.48, "oxygen_bond_angstrom": 2.206, "share_of_its_oxygens_on_Si": 0.44, "share_of_its_oxygens_on_Hf": 0.78}, "Zr": {"effective_coordination_number": 4.89, "oxygen_bond_angstrom": 2.055, "share_of_its_oxygens_on_Si": 0.0, "share_of_its_oxygens_on_Hf": 1.0}}, "Si_O_Si_bridges": 44, "oxygens_on_one_Si": 8, "O_O_bonds": 0}, "structure_from_the_learned_potentials": {"cell_angstrom": [10.5, 10.5, 28.0], "elements": "O O Si O Si O O O O O Si Si O O O O O O O Si O O Si O O O O O Si O O O O Si O Si O Si O O Si O O O Si O O O Si O Si Si Si Si Si O O O O O O O O O Si Si Si Si O Si O Si Hf O O O Hf Hf O O O O O O Hf Hf O O O O O O O O O O O O O O O Hf Hf O O Hf Hf O O Hf Hf O O O Hf O O Hf Hf Hf O Hf O O O O O Hf O O Hf Hf O Hf O O O O Hf Hf O O Hf Hf O O Zr O O Dy Dy O O O Zr", "tags": "00010011011110000011101100110101000001010110010010111111110011111000000011221221212122212111122122222211211112222122112211212112221121111212111211111111111", "positions_angstrom": [[3.497, 2.172, 6.318], [4.709, 10.22, 8.645], [0.591, 2.062, 8.68], [7.41, 2.586, 9.21], [2.102, 1.363, 6.328], [1.678, 7.81, 5.22], [0.824, 1.871, 10.241], [10.365, 0.084, 14.327], [9.574, 1.588, 8.336], [8.351, 0.744, 10.72], [7.239, 4.082, 9.745], [9.907, 5.046, 11.29], [6.373, 4.306, 11.106], [1.025, 2.388, 5.662], [9.637, 4.157, 6.411], [4.038, 8.484, 5.872], [7.383, 0.137, 8.287], [5.687, 0.768, 6.478], [3.916, 5.86, 10.608], [6.413, 5.221, 12.479], [10.472, 6.208, 10.259], [10.448, 8.305, 8.953], [4.593, 1.009, 9.624], [8.725, 4.47, 10.341], [1.365, 6.654, 7.6], [8.922, 6.267, 8.031], [8.086, 7.661, 10.044], [2.438, 7.869, 9.875], [2.509, 8.99, 5.978], [6.843, 6.738, 12.113], [2.26, 10.498, 5.452], [3.203, 0.949, 10.402], [4.19, 7.248, 8.248], [8.236, 1.189, 9.155], [9.948, 6.637, 5.685], [6.011, 10.142, 7.619], [7.526, 5.428, 5.991], [3.989, 7.269, 9.827], [5.747, 3.474, 6.392], [1.127, 9.868, 11.256], [4.978, 2.168, 6.932], [7.925, 5.042, 19.188], [0.305, 3.844, 11.935], [4.911, 2.234, 8.575], [9.001, 5.64, 6.539], [7.58, 9.811, 14.75], [5.216, 6.1, 6.352], [1.629, 1.094, 7.876], [1.593, 3.224, 12.716], [0.963, 3.523, 8.039], [3.532, 5.47, 12.157], [9.425, 7.092, 9.314], [6.813, 7.926, 11.044], [1.734, 0.795, 11.06], [6.327, 0.242, 14.408], [7.404, 4.781, 13.684], [4.891, 5.226, 13.01], [1.795, 1.573, 12.543], [6.573, 4.87, 8.445], [2.074, 9.091, 7.53], [6.865, 1.109, 13.077], [5.733, 0.942, 10.759], [10.421, 7.684, 14.313], [5.321, 8.03, 10.393], [7.004, 0.427, 11.598], [6.244, 4.941, 6.838], [4.938, 7.596, 6.88], [1.471, 7.997, 8.526], [6.199, 8.6, 7.152], [1.042, 6.544, 6.001], [1.518, 5.007, 5.718], [0.704, 3.779, 6.437], [9.699, 5.417, 18.366], [3.908, 7.933, 18.981], [6.222, 6.646, 20.965], [9.722, 4.123, 20.775], [6.66, 0.834, 17.613], [7.971, 5.531, 21.257], [7.967, 9.41, 22.711], [0.913, 0.221, 18.992], [6.221, 4.122, 20.773], [8.172, 0.259, 18.99], [2.721, 6.646, 20.967], [1.282, 8.104, 18.74], [4.47, 5.532, 21.257], [0.97, 0.283, 21.243], [7.974, 6.971, 22.777], [6.34, 9.169, 17.174], [9.72, 1.403, 20.957], [2.584, 6.596, 12.77], [6.116, 1.35, 15.593], [2.233, 9.411, 13.878], [0.99, 5.599, 19.155], [4.468, 9.411, 22.715], [4.471, 6.97, 22.78], [10.187, 3.412, 17.894], [6.218, 9.374, 20.762], [4.469, 4.157, 22.726], [9.721, 6.649, 20.955], [4.469, 1.715, 22.772], [9.721, 9.377, 20.76], [6.222, 8.121, 22.348], [6.456, 6.986, 16.253], [4.301, 5.262, 19.074], [2.721, 9.372, 20.761], [6.102, 4.552, 18.53], [9.982, 1.391, 17.884], [4.922, 7.261, 15.17], [4.952, 9.974, 14.221], [0.97, 5.531, 21.256], [9.721, 8.119, 22.342], [0.972, 4.157, 22.728], [0.97, 1.715, 22.774], [0.815, 1.724, 16.395], [2.721, 8.12, 22.348], [2.72, 1.398, 20.956], [6.051, 2.612, 18.106], [3.619, 8.786, 15.147], [9.721, 2.865, 22.355], [6.22, 2.864, 22.353], [8.331, 1.673, 16.785], [1.606, 0.762, 14.727], [7.969, 4.157, 22.73], [6.168, 6.736, 18.184], [2.719, 4.122, 20.772], [8.955, 7.317, 18.215], [6.725, 4.904, 16.503], [4.469, 0.282, 21.241], [0.966, 6.97, 22.777], [6.22, 1.398, 20.959], [9.337, 9.137, 15.206], [0.782, 3.832, 16.151], [7.97, 1.715, 22.776], [2.722, 9.531, 18.286], [2.334, 4.869, 16.829], [2.834, 7.936, 16.824], [2.853, 3.992, 12.111], [0.969, 9.41, 22.714], [9.287, 5.878, 14.511], [7.97, 0.285, 21.242], [9.883, 9.837, 16.992], [10.247, 5.672, 16.425], [5.727, 8.513, 18.955], [2.72, 2.864, 22.351], [8.143, 7.292, 15.3], [9.643, 6.001, 12.552], [9.981, 8.838, 18.759], [4.625, 10.407, 18.896], [7.035, 9.325, 11.812], [7.461, 3.192, 15.323], [1.098, 8.087, 12.471], [2.806, 10.406, 16.283], [1.612, 3.09, 14.344], [9.531, 3.874, 14.926], [2.675, 6.289, 18.212]]}, "structure_after_r2SCAN": {"cell_angstrom": [10.5, 10.5, 28.0], "elements": "O O Si O Si O O O O O Si Si O O O O O O O Si O O Si O O O O O Si O O O O Si O Si O Si O O Si O O O Si O O O Si O Si Si Si Si Si O O O O O O O O O Si Si Si Si O Si O Si Hf O O O Hf Hf O O O O O O Hf Hf O O O O O O O O O O O O O O O Hf Hf O O Hf Hf O O Hf Hf O O O Hf O O Hf Hf Hf O Hf O O O O O Hf O O Hf Hf O Hf O O O O Hf Hf O O Hf Hf O O Zr O O Dy Dy O O O Zr", "tags": "00010011011110000011101100110101000001010110010010111111110011111000000011221221212122212111122122222211211112222122112211212112221121111212111211111111111", "positions_angstrom": [[3.497, 2.172, 6.318], [4.709, 10.22, 8.645], [0.591, 2.062, 8.68], [7.403, 2.581, 9.219], [2.102, 1.363, 6.328], [1.678, 7.81, 5.22], [0.83, 1.877, 10.236], [10.103, 0.09, 14.25], [9.574, 1.588, 8.336], [8.362, 0.737, 10.717], [7.174, 4.068, 9.752], [9.833, 5.078, 11.269], [6.237, 4.275, 11.075], [1.025, 2.388, 5.662], [9.637, 4.157, 6.411], [4.038, 8.484, 5.872], [7.383, 0.137, 8.287], [5.687, 0.768, 6.478], [3.852, 5.911, 10.587], [6.238, 5.258, 12.393], [10.418, 6.194, 10.225], [10.448, 8.305, 8.953], [4.585, 1.009, 9.626], [8.617, 4.505, 10.372], [1.365, 6.654, 7.6], [8.922, 6.267, 8.031], [8.055, 7.719, 9.995], [2.434, 7.928, 9.858], [2.509, 8.99, 5.978], [6.782, 6.728, 11.999], [2.26, 10.498, 5.452], [3.21, 0.976, 10.437], [4.19, 7.248, 8.248], [8.236, 1.189, 9.155], [9.948, 6.637, 5.685], [6.011, 10.142, 7.619], [7.526, 5.428, 5.991], [3.961, 7.32, 9.819], [5.747, 3.474, 6.392], [1.133, 9.893, 11.291], [4.978, 2.168, 6.932], [7.321, 5.271, 19.058], [0.224, 3.866, 11.876], [4.911, 2.234, 8.575], [9.001, 5.64, 6.539], [7.235, 10.022, 14.937], [5.216, 6.1, 6.352], [1.629, 1.094, 7.876], [1.495, 3.28, 12.691], [0.963, 3.523, 8.039], [3.365, 5.5, 12.095], [9.406, 7.114, 9.304], [6.782, 7.967, 10.997], [1.732, 0.821, 11.085], [6.07, 0.434, 14.32], [7.182, 4.877, 13.648], [4.735, 5.351, 12.955], [1.711, 1.621, 12.564], [6.573, 4.87, 8.445], [2.074, 9.091, 7.53], [6.839, 1.172, 13.031], [5.745, 0.924, 10.731], [10.102, 7.77, 14.302], [5.283, 8.101, 10.378], [7.008, 0.436, 11.587], [6.244, 4.941, 6.838], [4.938, 7.596, 6.88], [1.471, 7.997, 8.526], [6.199, 8.6, 7.152], [1.042, 6.544, 6.001], [1.518, 5.007, 5.718], [0.704, 3.779, 6.437], [9.135, 5.545, 18.227], [3.404, 8.207, 18.98], [5.55, 6.859, 20.852], [9.05, 4.336, 20.662], [5.941, 1.086, 17.499], [7.3, 5.744, 21.144], [7.295, 9.623, 22.597], [0.291, 0.454, 18.931], [5.55, 4.335, 20.66], [7.088, 0.005, 18.846], [2.049, 6.859, 20.853], [0.688, 8.345, 18.646], [3.799, 5.745, 21.144], [0.298, 0.496, 21.129], [7.302, 7.184, 22.664], [5.246, 9.541, 16.844], [9.048, 1.616, 20.844], [2.308, 6.533, 12.675], [5.743, 1.614, 15.413], [2.081, 9.524, 14.026], [0.362, 5.858, 19.047], [3.797, 9.624, 22.601], [3.799, 7.183, 22.667], [9.835, 3.616, 17.784], [5.546, 9.587, 20.648], [3.797, 4.37, 22.613], [9.049, 6.862, 20.842], [3.797, 1.928, 22.658], [9.05, 9.59, 20.646], [5.55, 8.334, 22.234], [6.04, 6.982, 16.078], [3.721, 5.538, 18.973], [2.049, 9.585, 20.647], [5.489, 4.762, 18.462], [9.615, 1.616, 17.693], [4.452, 7.369, 15.111], [4.719, 10.176, 13.982], [0.298, 5.744, 21.142], [9.05, 8.332, 22.229], [0.3, 4.37, 22.614], [0.298, 1.928, 22.66], [0.373, 1.912, 16.228], [2.049, 8.333, 22.234], [2.048, 1.611, 20.842], [5.312, 2.853, 18.007], [3.556, 9.125, 15.357], [9.049, 3.078, 22.242], [5.549, 3.077, 22.24], [7.764, 1.94, 17.015], [1.321, 0.861, 14.678], [7.298, 4.37, 22.616], [5.649, 7.035, 17.999], [2.047, 4.335, 20.658], [8.445, 7.487, 17.94], [6.264, 5.002, 16.416], [3.797, 0.495, 21.128], [0.294, 7.183, 22.664], [5.548, 1.611, 20.846], [8.985, 9.237, 15.165], [0.444, 4.032, 16.051], [7.298, 1.928, 22.662], [2.185, 9.769, 18.276], [1.891, 5.177, 16.758], [2.365, 8.22, 16.811], [2.787, 3.974, 12.059], [0.298, 9.623, 22.6], [8.943, 6.008, 14.404], [7.299, 0.498, 21.128], [9.381, 10.07, 16.927], [9.786, 5.814, 16.321], [5.214, 8.839, 18.757], [2.049, 3.077, 22.238], [7.709, 7.428, 15.106], [9.542, 6.033, 12.517], [9.362, 9.004, 18.658], [4.003, 10.715, 18.86], [7.039, 9.331, 11.83], [7.174, 3.335, 15.292], [1.005, 8.206, 12.645], [2.425, 10.736, 16.336], [1.409, 3.228, 14.311], [9.247, 3.98, 14.833], [2.106, 6.598, 18.162]]}, "notes_on_the_results": {"known_limit": "Where our DFT code holds a lanthanide's 4f shell in the core, it uses pslibrary's PAW files with an added f projector. That projector was set by agreement with VASP, so a repeat in VASP isn't wholly independent. "}, "run_times": ["melt and quench of 2 cells with the learned potential PET-MAD, 64 runs (155 atoms): 1,913 to 5,503 s each on 4 vCPUs (AMD EPYC, Intel Xeon).", "r²SCAN relaxation in our DFT code, 128 runs (155 atoms): 96 to 713 s each on 16 vCPUs (AMD EPYC, Intel Xeon).", "HSE06 single point in our DFT code, 4 runs (155 atoms): 552 to 812 s each on 16 vCPUs (AMD EPYC)."]}